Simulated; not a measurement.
{"title": "PH₃(g) + CH₃* → PH₂* + CH₄(g), at a surface Al atom on AlAs(110)", "sort": "exchange with a surface group", "process": "epitaxy on AlAs from the vapour, or its doping, pretreatment or contamination", "equation": "PH₃(g) + CH₃* → PH₂* + CH₄(g)", "surface": "AlAs(110): unreconstructed, and the face of cleavage rather than the usual one of growth. It is clean but for the reacting site. The site is two bonded surface atoms (Al and As), of which the first bears CH₃ and the second H. The step takes place at the first of those two atoms. In the equation, * marks a group on the surface.", "molecules": ["phosphine"], "series": [{"series": "exchange with a surface group, as the crystal changes (reaction: PH₃(g) + CH₃* → PH₂* + CH₄(g); face: (110); cover of the other sites: none; other atom's group: H)", "what_changes": "the crystal", "here": "AlAs, at a surface Al atom"}, {"series": "exchange with a surface group, as the reaction changes (crystal: AlAs; face: (110); cover of the other sites: none; other atom's group: H; at a surface Al atom)", "what_changes": "the reaction", "here": "PH₃(g) + CH₃* → PH₂* + CH₄(g)"}], "method": {"slab": "The slab has 5 atomic layers, and was built at the bulk's r²SCAN+rVV10 lattice constants. Its lowest layer is held, as is the underside's ending of H. The top's reconstruction and cover were chosen, and weren't tested against others. For this record DFT relaxed all but the 24 held atoms of the slab's 77 (Al₃₀As₃₀CH₁₆), in a periodic cell of 12.02 by 11.33 Å at 90° (1.36 nm²) that is 25 Å high.", "dft": "Plane-wave PAW DFT in our DFT code, with a cutoff of 510 eV (around which the plane waves fade out), a 2×2 mesh of k-points shifted from Γ by 0.5 and 0.5 of a step, Gaussian smearing of 0.02 eV and a dipole correction. Each gas is one molecule in a box, at the same cutoff. Structures were converged on r²SCAN+rVV10's own forces, to 0.03 eV/Å unless a doubt says otherwise, by our optimiser, in which a learned potential only chooses the next point. Each energy is then a single point with a search for lower electronic states, magnetic ones included. The values in HSE06-D3(BJ), rev-vdW-DF2, RPBE and ωB97M-V are such single points on r²SCAN+rVV10's structures, and not those methods' own minima or saddles. RPBE has no dispersion term, so can put a state that dispersion binds, as it does a large adsorbed molecule, far too high.", "search": "Paths were searched with the potential PET-MAD (PET-MAD-S 1.6, learned from r²SCAN without spin), with D3(BJ) added. From 1 choice of reacting atoms it relaxed 109 poses with the bonds half made, tried to climb from 15 of them to saddles, and drove the bonds from 10 other starts, and found 13 paths, repeats included. 3 of the lowest paths were then tried in DFT. The record gives one that runs downhill from the gas if there is one, and otherwise the lowest, preferring those without side reactions. Each saddle has a negative curvature in DFT, and was followed down on both sides. A lower path, or another reaction altogether, may exist. Any barrier between the gas and the path's start wasn't searched for in DFT.", "zero_point_terms": "They are harmonic, from the vibrations of 13 atoms at and around the reacting bonds, with all the others held. Each is for r²SCAN+rVV10's own states, and needn't suit a method whose value is between others.", "warnings": "The optimiser's points go through the program's interface for dynamics, which can warn of a trajectory's energy whenever the search jumps to an unrelated structure. A real change of electronic state at a given structure shows against its single point, and is then listed as a doubt."}, "known_errors": ["This sort of step hasn't been checked against measurements. Where 17 of our saddles' energies from the gas were set against experiments, mostly for small molecules on silicon and metals, r²SCAN+rVV10 was off by 0.38 eV on average (70% of their mean size), and too low in 16. On the same structures the error was 0.30 eV (55%) in rev-vdW-DF2, 0.28 eV (51%) in RPBE.", "In 94 random steps of this kind, a second search with two to four times the tries found a path more than 0.1 eV lower, or one with no barrier, in 6, where barriers averaged 1.0 eV. Six slower ones hadn't ended, and neither search can find a mechanism that wasn't among its routes.", "On our structures, mostly of non-metals, VASP's single points repeated 133 of r²SCAN+rVV10's barriers to 0.008 eV on average (1% of their mean size), and 159 reaction energies to 0.012 eV (1%). A finer k-mesh moved such values by under 0.01 eV on average (under 1%), and by 0.17 eV at most.", "Energies are electronic ones, extrapolated to no smearing, with no zero-point, thermal or entropy terms and no spin–orbit coupling. They hold for this slab and coverage, and the slab's size wasn't varied for this case."], "reacting_bonds": {"site_and_mechanism": "the molecule's H atom bonds to the surface group's C atom, and the rest of the molecule stays on the surface", "bonds_to_form": ["H79–C74"], "bonds_to_break": ["P78–H79", "Al8–C74"], "pairs_that_the_search_drew_together": ["P78–Al8"]}, "outcome": "One saddle was found on the path.", "values": [{"quantity": "barrier", "definition": "The energy of the saddle less that of the path's start.", "eV": {"r²SCAN+rVV10": 1.07, "HSE06-D3(BJ)": 1.11, "rev-vdW-DF2": 1.06, "RPBE": 1.16, "ωB97M-V": 1.31}, "agreement": "The slab's 4 methods with dispersion span 0.25 eV, or 23% of r²SCAN+rVV10's value.", "zero_point_term_to_add_eV": {"r²SCAN+rVV10": -0.08}}, {"quantity": "saddle's energy from the gas", "definition": "The energy of the saddle less that of the reactants apart. It's negative where the saddle lies below the gas's level.", "eV": {"r²SCAN+rVV10": -0.05, "HSE06-D3(BJ)": -0.17, "rev-vdW-DF2": 0.1, "RPBE": 0.68, "ωB97M-V": 0.23}, "agreement": "The slab's 4 methods with dispersion disagree on the sign, and span 0.40 eV. RPBE, without dispersion, has the opposite sign to r²SCAN+rVV10.", "zero_point_term_to_add_eV": {"r²SCAN+rVV10": 0.0}}, {"quantity": "reverse barrier", "definition": "The energy of the saddle less that of the path's end.", "eV": {"r²SCAN+rVV10": 0.82, "HSE06-D3(BJ)": 0.87, "rev-vdW-DF2": 0.88, "RPBE": 1.04, "ωB97M-V": 1.1}, "agreement": "The slab's 4 methods with dispersion span 0.28 eV, or 34% of r²SCAN+rVV10's value.", "zero_point_term_to_add_eV": {"r²SCAN+rVV10": -0.1}}, {"quantity": "adsorption energy", "definition": "The energy of the path's start less that of the reactants apart. It's negative where the gas binds, before it reacts. Only places near the reacting sites were searched.", "eV": {"r²SCAN+rVV10": -1.12, "HSE06-D3(BJ)": -1.28, "rev-vdW-DF2": -0.97, "RPBE": -0.48, "ωB97M-V": -1.08}, "agreement": "The slab's 4 methods with dispersion agree on the sign, and span 0.31 eV, or 28% of r²SCAN+rVV10's value. RPBE, without dispersion, has the same sign as r²SCAN+rVV10.", "zero_point_term_to_add_eV": {"r²SCAN+rVV10": 0.08}}, {"quantity": "reaction energy", "definition": "The energy of the products apart less that of the reactants apart. It's negative where the step releases energy. The surface after was relaxed from this path's end, and may not be in its lowest form.", "eV": {"r²SCAN+rVV10": -0.6, "HSE06-D3(BJ)": -0.71, "rev-vdW-DF2": -0.59, "RPBE": -0.57, "ωB97M-V": -0.55}, "agreement": "The slab's 4 methods with dispersion agree on the sign, and span 0.16 eV, or 27% of r²SCAN+rVV10's value. RPBE, without dispersion, has the same sign as r²SCAN+rVV10.", "zero_point_term_to_add_eV": {"r²SCAN+rVV10": 0.06}}, {"quantity": "reaction energy before anything leaves", "definition": "The energy of the path's end less that of the reactants apart.", "eV": {"r²SCAN+rVV10": -0.87, "HSE06-D3(BJ)": -1.04, "rev-vdW-DF2": -0.78, "RPBE": -0.37, "ωB97M-V": -0.87}, "agreement": "The slab's 4 methods with dispersion agree on the sign, and span 0.26 eV, or 30% of r²SCAN+rVV10's value. RPBE, without dispersion, has the same sign as r²SCAN+rVV10.", "zero_point_term_to_add_eV": {"r²SCAN+rVV10": 0.1}}, {"quantity": "desorption energy of what leaves", "definition": "The energy of the products apart less that of the path's end. It includes the surface's relaxation afterwards, and no barrier to it was searched for.", "eV": {"r²SCAN+rVV10": 0.27, "HSE06-D3(BJ)": 0.33, "rev-vdW-DF2": 0.19, "RPBE": -0.2, "ωB97M-V": 0.33}, "agreement": "The slab's 4 methods with dispersion agree on the sign, and span 0.14 eV, or 52% of r²SCAN+rVV10's value. RPBE, without dispersion, has the opposite sign to r²SCAN+rVV10.", "zero_point_term_to_add_eV": {"r²SCAN+rVV10": -0.03}}], "rate_constants": {"about": "log₁₀ of rates in s⁻¹ over one saddle at one site, by harmonic transition-state theory. Each takes its method's energies, and r²SCAN+rVV10's quantum vibrations of the atoms that the zero-point terms cover, with those under 50 cm⁻¹ raised to that. The spread is that of the methods with dispersion. It isn't the whole error, since tunnelling, other paths, anharmonic motion and the other atoms' entropy are left out. None is given where a barrier is too low for the theory, or from a molecule that the method binds by under 3kT. They haven't been checked against measurements, and aren't rates of growth or etching.", "tables": [{"of": "From the gas over the saddle. It's for a free site and an ideal gas at 1 Torr, and holds while adsorbed molecules mostly desorb again. None is given where they would mostly fill the site.", "rates": [{"celsius": 400, "log10_per_second": {"r²SCAN+rVV10": 1.7, "HSE06-D3(BJ)": 2.6, "rev-vdW-DF2": 0.7, "RPBE": -3.7, "ωB97M-V": -0.3}, "spread_in_decades": 2.9}, {"celsius": 550, "log10_per_second": {"r²SCAN+rVV10": 1.8, "HSE06-D3(BJ)": 2.5, "rev-vdW-DF2": 0.9, "RPBE": -2.7, "ωB97M-V": 0.1}, "spread_in_decades": 2.4}, {"celsius": 700, "log10_per_second": {"r²SCAN+rVV10": 1.8, "HSE06-D3(BJ)": 2.4, "rev-vdW-DF2": 1.1, "RPBE": -1.9, "ωB97M-V": 0.4}, "spread_in_decades": 2.0}]}, {"of": "From the path's start over the saddle. The molecule can desorb instead, so this doesn't rank gases by how readily they react.", "rates": [{"celsius": 400, "log10_per_second": {"r²SCAN+rVV10": 4.3, "HSE06-D3(BJ)": 4.0, "rev-vdW-DF2": 4.4, "RPBE": 3.7, "ωB97M-V": 2.5}, "spread_in_decades": 1.9}, {"celsius": 550, "log10_per_second": {"r²SCAN+rVV10": 5.7, "HSE06-D3(BJ)": 5.5, "rev-vdW-DF2": 5.8, "RPBE": 5.2, "ωB97M-V": 4.2}, "spread_in_decades": 1.6}, {"celsius": 700, "log10_per_second": {"r²SCAN+rVV10": 6.6, "HSE06-D3(BJ)": 6.4, "rev-vdW-DF2": 6.7, "RPBE": 6.2, "ωB97M-V": 5.4}, "spread_in_decades": 1.3}]}, {"of": "Backwards from the path's end over the saddle. The molecule can desorb instead, so this doesn't rank gases by how readily they react.", "rates": [{"celsius": 400, "log10_per_second": {"r²SCAN+rVV10": 5.2, "HSE06-D3(BJ)": 4.8, "rev-vdW-DF2": null, "RPBE": null, "ωB97M-V": 3.1}}, {"celsius": 550, "log10_per_second": {"r²SCAN+rVV10": 6.1, "HSE06-D3(BJ)": 5.9, "rev-vdW-DF2": null, "RPBE": null, "ωB97M-V": 4.4}}, {"celsius": 700, "log10_per_second": {"r²SCAN+rVV10": null, "HSE06-D3(BJ)": 6.6, "rev-vdW-DF2": null, "RPBE": null, "ωB97M-V": 5.4}}]}]}, "states": {"about": "All of these are r²SCAN+rVV10's, unless a key names another method. An atom's number is its place in the cell, and a bonded neighbour is any atom within about 1.3 times the sum of the covalent radii, which at a saddle can be a mere contact. Energies count from the surface before the step, with any arriving gas far away. An imaginary wavenumber is from DFT's curvature along a direction that the optimiser's model gave, so its size is a lower limit. Stiff vibrations are the harmonic ones above 1300 cm⁻¹, of the atoms around the reacting bonds alone. A slab's gap and edges are those of the whole thin slab at its k-points, surface states and underside included, so they aren't the material's own. Those points omit Γ, so they can overstate even the slab's gap, and serve only to compare states. Where a molecule has no bound empty level, its LUMO is a state of its box. The dipole is the whole cell's, and is positive where its positive end is on top.", "in_order": [{"state": "the surface before the step", "is": "a minimum", "lengths_Å": {"Al8–C74": 1.95}, "stiff_vibrations_per_cm": [1438, 1440, 2197, 3009, 3083, 3093], "bonded_neighbours_Å": {"Al8": "C74 1.95, As5 2.46, As20 2.49, As4 2.56", "C74": "H75 1.09, H77 1.09, H76 1.09, Al8 1.95"}, "bader_charges_e": {"Al8": 2.19, "C74": -0.75}, "gap_eV": {"r²SCAN+rVV10": 1.9, "HSE06-D3(BJ)": 2.27}, "band_edges_from_the_vacuum_eV": {"r²SCAN+rVV10": {"highest_filled": -5.7, "lowest_empty": -3.79}, "HSE06-D3(BJ)": {"highest_filled": -5.91, "lowest_empty": -3.65}}, "dipole_e_Å": 0.1}, {"state": "the arriving gas", "is": "a molecule of PH₃", "lengths_Å": {"P78–H79": 1.42}, "stiff_vibrations_per_cm": [2395, 2403, 2405], "bonded_neighbours_Å": {"P78": "H79 1.42, H80 1.42, H81 1.42", "H79": "P78 1.42"}, "bader_charges_e": {"P78": 1.52, "H79": -0.51}, "homo_lumo_gap_eV": {"r²SCAN+rVV10": 6.77, "HSE06-D3(BJ)": 6.92}}, {"state": "the path's start", "is": "a minimum", "energy_eV": -1.12, "lengths_Å": {"H79–C74": 3.45, "P78–H79": 1.41, "Al8–C74": 1.96, "P78–Al8": 4.74}, "bonded_neighbours_Å": {"Al8": "C74 1.96, As5 2.45, As20 2.49, As4 2.54", "C74": "H77 1.09, H75 1.09, H76 1.10, Al8 1.96", "P78": "H81 1.41, H80 1.41, H79 1.41, Al7 2.46", "H79": "P78 1.41"}, "bader_charges_e": {"Al8": 2.19, "C74": -0.73, "P78": 1.41, "H79": -0.47, "sum over the atoms from the gas": -0.03}, "gap_eV": {"r²SCAN+rVV10": 1.96, "HSE06-D3(BJ)": 2.32}, "dipole_e_Å": 0.54, "other_bonds_since_the_reactants": "Al7–P78 formed"}, {"state": "the saddle", "is": "a saddle", "energy_eV": -0.05, "lengths_Å": {"H79–C74": 1.4, "P78–H79": 1.79, "Al8–C74": 2.11, "P78–Al8": 3.75}, "angles_deg": {"P78–H79–C74": 162, "Al8–C74–H79": 79}, "imaginary_wavenumber_per_cm": 1144, "bonded_neighbours_Å": {"Al8": "C74 2.11, As5 2.44, As20 2.45, As4 2.49", "C74": "H76 1.09, H75 1.09, H77 1.11, H79 1.40, Al8 2.11", "P78": "H81 1.41, H80 1.42, H79 1.79, Al7 2.38", "H79": "C74 1.40, P78 1.79"}, "bader_charges_e": {"Al8": 2.17, "C74": -0.67, "P78": 0.51, "H79": 0.22}, "gap_eV": {"r²SCAN+rVV10": 2.0, "HSE06-D3(BJ)": 2.36}, "dipole_e_Å": 0.43, "other_bonds_since_the_reactants": "Al7–P78 formed"}, {"state": "the path's end", "is": "a minimum", "energy_eV": -0.87, "lengths_Å": {"H79–C74": 1.1, "P78–H79": 3.1, "Al8–C74": 2.71, "P78–Al8": 4.83}, "bonded_neighbours_Å": {"Al8": "As5 2.39, As20 2.41, As4 2.45", "C74": "H76 1.09, H75 1.09, H77 1.09, H79 1.10", "P78": "H81 1.42, H80 1.43, Al7 2.36", "H79": "C74 1.10"}, "bader_charges_e": {"Al8": 2.05, "C74": -0.09, "P78": 0.29, "H79": -0.04}, "gap_eV": {"r²SCAN+rVV10": 1.94, "HSE06-D3(BJ)": 2.31}, "dipole_e_Å": 0.17, "other_bonds_since_the_reactants": "Al7–P78 formed"}, {"state": "the surface after the step", "is": "a minimum", "lengths_Å": {"P78–Al8": 4.93}, "stiff_vibrations_per_cm": [2197, 2348, 2373], "bonded_neighbours_Å": {"Al8": "As5 2.37, As20 2.39, As4 2.44", "P78": "H81 1.42, H80 1.43, Al7 2.35"}, "bader_charges_e": {"Al8": 1.99, "P78": 0.3}, "gap_eV": {"r²SCAN+rVV10": 1.87, "HSE06-D3(BJ)": 2.25}, "band_edges_from_the_vacuum_eV": {"r²SCAN+rVV10": {"highest_filled": -5.81, "lowest_empty": -3.94}, "HSE06-D3(BJ)": {"highest_filled": -6.05, "lowest_empty": -3.8}}, "dipole_e_Å": -0.01, "other_bonds_since_the_reactants": "Al7–P78 formed"}, {"state": "the leaving gas", "is": "a molecule of CH₄", "lengths_Å": {"H79–C74": 1.09}, "bonded_neighbours_Å": {"C74": "H79 1.09, H75 1.09, H76 1.09, H77 1.09", "H79": "C74 1.09"}, "bader_charges_e": {"C74": 0.02, "H79": -0.01}, "homo_lumo_gap_eV": {"r²SCAN+rVV10": 9.74, "HSE06-D3(BJ)": 10.18}}]}, "structures": {"about": "Positions in Å of the reacting groups and the atoms that hold them, with the vacuum along +z. The slab is periodic in its plane, so two bonded atoms may be printed a cell apart. The minima and saddles are r²SCAN+rVV10's.", "the path's start": "As4 2.03 4.28 15.16; As5 6.01 3.97 15.53; Al7 -0.16 5.41 15.07; Al8 4.18 5.60 15.42; As20 4.01 6.98 13.35; C74 4.02 6.61 17.10; H75 3.26 7.40 17.04; H76 3.76 5.93 17.92; H77 4.96 7.09 17.36; P78 -0.08 6.70 17.17; H79 0.79 7.80 17.29; H80 0.29 5.92 18.27; H81 -1.30 7.25 17.62", "the saddle": "As4 2.00 4.18 15.08; As5 5.98 4.01 15.54; Al7 -0.13 5.50 15.21; Al8 4.08 5.53 15.27; As20 3.99 7.01 13.32; C74 4.09 6.73 17.01; H75 3.84 7.77 17.24; H76 4.21 6.16 17.93; H77 5.11 6.87 16.59; P78 0.95 6.55 17.06; H79 2.72 6.60 16.79; H80 0.79 5.59 18.09; H81 0.34 7.66 17.70", "the path's end": "As4 1.97 4.25 15.14; As5 6.03 3.97 15.53; Al7 -0.18 5.59 15.40; Al8 4.16 5.34 14.97; As20 4.01 7.05 13.28; C74 4.16 6.77 17.27; H75 3.86 7.68 17.79; H76 4.44 5.99 17.97; H77 5.00 7.03 16.62; P78 0.23 6.72 17.42; H79 3.25 6.47 16.73; H80 -0.24 5.60 18.16; H81 -1.03 7.37 17.45"}, "run_times": ["relaxations with the learned potential PET-MAD and D3(BJ) (77 atoms): 23 s on 8 vCPUs (Intel Xeon).", "search for the step's paths with the learned potential PET-MAD and D3(BJ) (81 atoms): 1,111 s on 16 vCPUs (AMD EPYC).", "r²SCAN+rVV10 relaxation in our DFT code, with the learned potential PET-MAD choosing the steps, 5 runs (76 to 81 atoms): 54 to 162 s each on 16 vCPUs (AMD EPYC, Intel Xeon, Intel Xeon Platinum 8488C).", "r²SCAN+rVV10 single point in our DFT code, with a search for lower electronic states, 8 runs (76 to 81 atoms): 86 to 276 s each on 16 vCPUs (AMD EPYC, Intel Xeon).", "r²SCAN+rVV10 relaxation of a molecule in our DFT code, with the learned potential PET-MAD choosing the steps, 3 runs (4 to 5 atoms): 12 to 25 s each on 8 vCPUs (AMD EPYC, Intel Xeon).", "r²SCAN+rVV10 single point of a molecule in our DFT code, with a search for lower electronic states, 2 runs (4 to 5 atoms): 16 to 26 s each on 8 vCPUs (AMD EPYC, Intel Xeon).", "r²SCAN+rVV10 search for saddles and their ends in our DFT code, with the learned potential PET-MAD choosing the steps (81 atoms): 600 s on 16 vCPUs (AMD EPYC).", "rev-vdW-DF2 single point of a molecule in our DFT code, with a search for lower electronic states, 2 runs (4 to 5 atoms): 9 to 14 s each on 8 vCPUs (AMD EPYC, Intel Xeon).", "RPBE single point of a molecule in our DFT code, with a search for lower electronic states, 2 runs (4 to 5 atoms): 6 to 19 s each on 8 vCPUs (AMD EPYC, Intel Xeon).", "HSE06-D3(BJ) single point of a molecule in our DFT code, with a search for lower electronic states, 2 runs (4 to 5 atoms): 10 to 30 s each on 8 vCPUs (AMD EPYC, Intel Xeon).", "ωB97M-V single point of a molecule in our DFT code, with a search for lower electronic states, 2 runs (4 to 5 atoms): 29 to 47 s each on 8 vCPUs (AMD EPYC, Intel Xeon).", "rev-vdW-DF2 single point in our DFT code, with a search for lower electronic states (77 atoms): 80 s on 16 vCPUs (AMD EPYC).", "RPBE single point in our DFT code, with a search for lower electronic states (77 atoms): 55 s on 16 vCPUs (AMD EPYC).", "HSE06-D3(BJ) single point in our DFT code, with a search for lower electronic states (77 atoms): 489 s on 16 vCPUs (Intel Xeon).", "ωB97M-V single point in our DFT code, with a search for lower electronic states (77 atoms): 3,105 s on 16 vCPUs (Intel Xeon).", "rev-vdW-DF2 single points on 4 structures in our DFT code, with a search for lower electronic states (81 atoms): 329 s on 16 vCPUs (AMD EPYC).", "RPBE single points on 4 structures in our DFT code, with a search for lower electronic states (81 atoms): 259 s on 16 vCPUs (AMD EPYC).", "HSE06-D3(BJ) single points on 4 structures in our DFT code, with a search for lower electronic states (81 atoms): 5,974 s on 16 vCPUs (Intel Xeon).", "ωB97M-V single points on 4 structures in our DFT code, with a search for lower electronic states (81 atoms): 19,194 s on 16 vCPUs (Intel Xeon).", "r²SCAN+rVV10 force constants by finite differences in our DFT code, 5 runs (76 to 81 atoms): 445 to 2,165 s each on 16 vCPUs (AMD EPYC, Intel Xeon).", "r²SCAN+rVV10 force constants by finite differences in our DFT code, 2 runs (4 to 5 atoms): 36 to 74 s each on 8 vCPUs (AMD EPYC, Intel Xeon)."]}